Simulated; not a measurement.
{"formula": "YbB2O4", "space_group": "Pbcn", "property": "lattice thermal conductivity", "of": {"temperature_K": 600}, "method": {"name": "the phonons' Boltzmann equation with three-phonon, four-phonon and isotope scattering but none by electrons, and wave-like tunnelling between branches, on forces from r²SCAN", "program": "The DFT code, phono3py 4.13 and FourPhonon 1.3, with our own scripts for the force constants", "known_error": "In our tests near 300 K, some in PBEsol, crystals that were too anharmonic for this method or had imaginary modes came out at 0.3 to 4 times the measured value."}, "notes": ["The crystal is taken as perfectly ordered, and any mixing of its elements on one kind of site, as in a solid solution, would usually lower the conductivity, and greatly if their masses differ widely.", "In r²SCAN the crystal has no gap, or one of under 0.1 eV. Heat that electrons carry, which is most of a good metal's, is left out, and so is their scattering of phonons. In our test, InAs, InSb and black phosphorus, whose calculated gaps are under 0.1 eV, came within 13% of their measured conductivities. Cu, TiC and θ-TaN came within 15% of the lattice's part in published calculations that have that scattering, but W was 4 times as high. Al was about 2 to 3.5 times as high as published even without it. TiN, HfN, TaC and NbC, which were checked for their high values, were 4 to 9 times as high as published lattice parts.", "An element's sites are numbered in the order in which the structure lists them.", "The supercells' electrons are smeared by 0.2 eV, which weakens any anomaly that comes from the Fermi surface.", "Wavevectors q are in the reciprocal axes of the conventional cell.", "The values leave out spin–orbit coupling.", "The remaining notes are on the crystal's structure and ground state.", "r²SCAN binds trivalent Yb too weakly, by about 0.6 eV for each Yb atom beyond its usual error, and divalent YbCl₂ by 0.4, in our tests against measurement."], "caution": "Some of these results are doubtful; see the notes after them.", "values": {"conductivity_W_per_m_K": null}, "structure": {"cell": {"a": 11.636, "b": 4.292, "c": 6.257}, "sites": [["Yb", "4c", 0, 0.2254, 0.25], ["B", "8d", 0.1927, 0.3277, 0.6281], ["O", "8d", 0.0867, 0.2268, 0.5917], ["O", "8d", 0.2082, 0.3497, 0.1508]], "relaxed_in": "r²SCAN", "starting_structure": "a guess, made by putting other elements into another crystal's structure, and relaxing or resizing it with learned potentials"}, "ground_state": {"method": "r²SCAN", "program": "dft", "energy_above_hull_meV_per_atom": 30, "magnetic_order": "none"}, "notes_on_the_results": {"notes": ["The conductivity isn't settled, since the calculation gives its phonons a mean width of 9.9% of their frequencies, which is too wide for the method, whose limit is 8%. That width may be the method's error, since the crystal has stiff bonds, with phonons up to 1469 cm⁻¹, and where such bonds swing, as in a molecular ion, this method can overstate four-phonon scattering. Without four-phonon scattering, whose calculated rates are unsure once they are so high, the mean width would be 4.6%. The fitted force constants give no imaginary phonon.", "The solution itself came to 2.65 W/(m K), as a mean over directions. That and the figures below may be far off, and count as no values. In our tests, crystals that were too anharmonic mostly came out at 0.4 to 0.9 times their measured conductivities, but CuI at 4 times. The force constants were fitted to the forces in 50 randomly displaced supercells, without the long-range forces of Born charges, which need a gap.", "By direction, the solution came to 1.16 W/(m K) along a, 6.06 along b and 0.73 along c.", "The heat capacity is 3.05 MJ/(m³ K). In displacements as large as classical thermal motion's, the cubic forces are 20% of the harmonic ones. The strongest bonds set that figure, which says little of a loosely held atom. Over all the modes, most of which carry little heat, the phonons' widths are on average 9.9% of their frequencies, and would be 4.6% without four-phonon scattering. Four-phonon collisions make 24% of the scattering of those that carry the heat.", "Half of the heat is carried by phonons below 561 cm⁻¹, and nine tenths below 918, in a spectrum that reaches 1469 and whose widest gap runs from 1282 to 1402. Half is carried by free paths of over 2.1 nm, in modes that hold 6.4% of the heat capacity. Half is carried by phonons that are faster than 4.3 km/s, and half by those that live longer than 0.42 ps. These medians follow whichever modes still carry the heat, so more scattering can raise them. Those figures are of the mean over directions. In the worst one, half of the heat is carried by modes that hold 0.21% of the heat capacity, and the carriers' velocities have a median component that way of 1.5 km/s, and their lifetimes a median of 4.5 ps. In the best, those are 5.9%, 5.0 km/s and 0.37 ps.", "By frequency, in steps of 100 cm⁻¹ from zero, the shares of the heat are 24, 3, 2, 12, 3, 18, 14, 5, 7 and 6%, with 5% above 1000. By branch, counted from the lowest at each wavevector, the first 6 carry 7, 5, 4, 3, 2 and 1%, and the other 78 together 78%.", "These are the 8 modes with the largest shares of the heat on this mesh of 189 wavevectors, each with its number of equivalent wavevectors, its frequency, speed and lifetime, and their joint share: branch 4 at q = (1/3, 0, 0), ×2, 55 cm⁻¹, 5.1 km/s, 4.2 ps, 1.6%; branch 5 at q = (1/3, 0, 1/7), ×4, 60 cm⁻¹, 4.5 km/s, 3.5 ps, 1.5%; branch 3 at q = (0, 0, 1/7), ×2, 29 cm⁻¹, 3.5 km/s, 12 ps, 1.4%; branch 2 at q = (0, 0, 1/7), ×2, 15 cm⁻¹, 2.0 km/s, 29 ps, 1.1%; branch 1 at q = (0, 1/9, 1/7), ×4, 30 cm⁻¹, 2.7 km/s, 6.1 ps, 0.8%; branch 1 at q = (1/3, 1/9, 1/7), ×8, 31 cm⁻¹, 2.0 km/s, 5.1 ps, 0.8%; branch 2 at q = (0, 1/9, 1/7), ×4, 34 cm⁻¹, 3.0 km/s, 4.2 ps, 0.7%; branch 1 at q = (1/3, 0, 0), ×2, 21 cm⁻¹, 2.0 km/s, 13 ps, 0.7%. The modes nearest Γ also stand for the longer waves that the mesh misses, so their shares, and those of the lowest frequencies, depend on the mesh. The four-phonon rates are sampled at random, so the lifetime and share of a mode that is scattered mostly that way can be far off.", "It would be 38% higher without four-phonon scattering, 4% higher with one isotope of each element, and 3% lower by relaxation times, which treat every collision as resisting the flow. Tunnelling between modes gives 15% of it, or 0.41 W/(m K), which is left out of the shares of the heat above. Our own correction for the longest sound waves, which phono3py's mesh samples poorly, gives 4% of the conductivity. In grains of 100 nm, whose walls scatter every phonon, it is 2.55 W/(m K), or 96% as much. That includes 0.41 W/(m K) of tunnelling, which was calculated again with the walls' scattering added to the modes' widths. Of the heat in those grains, tunnelling aside, half is carried below 562 cm⁻¹ and nine tenths below 919, and the lowest three branches carry 14%. With tunnelling, the conductivity within such a grain is 1.08 W/(m K) along a, 5.93 along b and 0.63 along c. Tunnelling isn't calculated again for the mean values without four-phonon scattering and with one isotope of each element, but is held at 0.41 W/(m K).", "By the fitted force constants, the lowest optical mode at Γ is 42 cm⁻¹, moving the atoms mostly along c, with 85% of its kinetic energy on Yb and 14% on O (13% on O1); and the lowest mode of the waves that double the cell, at q = (1/2, 0, 0), is 29 cm⁻¹, moving the atoms mostly along c, with 74% of its kinetic energy on Yb and 21% on O (12% on O1). Under 40 cm⁻¹ the fit can be off by tens of cm⁻¹, and can hide a weak instability. A mode can be low because its atoms are heavy, so these shares needn't show which atom is held most loosely.", "At 600 K its phonons are strongly damped. Heat then also shifts their frequencies, which is left out, and can change the value by a third or more. The widths and the four-phonon share may be too high, and the conductivity too low, since the crystal has stiff bonds, with phonons up to 1469 cm⁻¹, and where such bonds swing, as in a molecular ion, this method can overstate four-phonon scattering.", "A separate calculation of its harmonic spectrum, by frozen waves, found no imaginary mode at its own wavevectors.", "The remaining notes are on the crystal's structure and ground state.", "r²SCAN puts ytterbium's filled 4f states too high, which often closes a gap. In that functional the crystal's electrons nearly fill whole bands, so the real one may well be a semiconductor.", "Spin–orbit coupling takes the ground state's density of states at the Fermi level from 0.09 to 2.66 per eV per atom. So large a change may come from a sharp peak, and is then unreliable."]}, "run_times": {"this_property": ["Drawing of randomly displaced supercells: 4 s on 4 vCPUs (Intel Xeon).", "r²SCAN single point, 54 runs: from 38 s (112 atoms, 12 k-points) to 4.2 min (140 atoms, 36 k-points) on 16 vCPUs, summing to 93 min.", "phono3py and FourPhonon, phonon Boltzmann transport with three-phonon scattering and randomly sampled four-phonon processes, after a fit of force constants to given forces (28 atoms, 189 three-phonon q-points): 6.4 min on 16 vCPUs (Intel Xeon).", "Together these used 27 vCPU-hours."]}}